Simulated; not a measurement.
{"series": "a proton's hop in amorphous SiO₂, towards the channel's middle, in a stack of amorphous SiO₂ on β-Ga₂O₃(-201), by its depth at interface 1, β-Ga₂O₃(-201) under amorphous SiO₂", "what_changes": "its depth, and with it the local bonds and strain, which differ from site to site", "about": "These values are gathered from the members' own records, and the series may have further members that aren't given here. A pair of members is compared in the methods that have both. The methods disagree on it if two put it in opposite orders, each by more than any stated margin, and it's otherwise too close to tell if one is within that margin. Signs are counted likewise. A percentage is null where the mean size is within the margin. Agreement between methods doesn't show that they're right.", "quantities": [{"quantity": "the barrier from the start, in eV", "methods_and_checks": ["Plane-wave PAW DFT, with waves that fade out about a cutoff of 510 eV and end at 561, the one k-point (¼, ¼, ¼) and 0.01 eV of Gaussian smearing. A learned potential proposed each route, and r²SCAN and HSE06 each relaxed its ends and its elastic band, unless a member's note says otherwise. The other hybrids are single points on HSE06's path, and the other functionals on r²SCAN's. Each member has its own lowest route, so the partner atoms can differ, as well as what the series changes. A route has a start and an end. Each is this route's own local minimum, with the reactants or the products side by side, and their lowest form can lie well under it. Against 10 measured activation energies of H₂'s reaction with dangling bonds and of the H's loss, with zero-point terms, HSE06 was 0.35 eV off on average (16% of their size). That missed our marks, but beat predicting no change between like cases. The others' mean misses were: HISS 0.36 eV (17%), r²SCAN 0.39 eV (18%). At the Si and Ge of a channel, its barriers counted from H₂ in the gas were on average 0.33 eV too low (21%), and its energies to free an H atom 0.48 eV too high (18%). Some of the measured barriers count from H₂ dissolved in the oxide, which could move that first error by 0.1 eV (6%) either way. Those are all in Si, SiGe, SiC or SiO₂, and no other material's, passivant's or step's energy was checked. On amorphous SiO₂ on β-Ga₂O₃(-201): In HSE06 the clean stack has filled states on O up to 0.4 eV over the crystal's valence edge, which can take a hole from a defect."], "members": [{"member": "at a depth of -1.0 Å (O124, which was bonded to three Ga and one Si)", "note": "The two paths differ in whether Ga47–O102 changes, so some of the functionals' spread may come from that.", "HSE06": 1.89, "HISS": 1.96, "r²SCAN": 1.85}, {"member": "at a depth of 0.4 Å (O185, which was bonded to two Ga and one Si)", "note": "In r²SCAN another route's start, with the reactants placed otherwise, lies 0.11 eV under this one's, so the barrier from there is that much higher.", "HSE06": 1.14, "HISS": 1.21, "r²SCAN": 1.13}, {"member": "at a depth of 5.7 Å (O195, which was bonded to two Si)", "HSE06": 1.16, "HISS": 1.29, "r²SCAN": 1.18}], "agreement": {"margin": 0.05, "all methods": {"on_each_member's_sign": {"agree": 3, "disagree": 0}, "on_each_pair's_order": {"agree": 2, "disagree": 0, "too_close_to_tell": 1}}, "HISS against HSE06": {"on_each_member's_sign": {"agree": 3, "disagree": 0}, "on_each_pair's_order": {"agree": 2, "disagree": 0, "too_close_to_tell": 1}, "mean_difference": 0.09, "mean_absolute_difference_as_percent_of_the_mean_size": 6.4, "mean_absolute_difference_in_changes_between_members_as_percent_of_their_mean_size": 8.0}, "r²SCAN against HSE06": {"on_each_member's_sign": {"agree": 3, "disagree": 0}, "on_each_pair's_order": {"agree": 2, "disagree": 0, "too_close_to_tell": 1}, "mean_difference": -0.01, "mean_absolute_difference_as_percent_of_the_mean_size": 1.7, "mean_absolute_difference_in_changes_between_members_as_percent_of_their_mean_size": 8.0}}}, {"quantity": "the reverse barrier, in eV", "methods_and_checks": ["Plane-wave PAW DFT, with waves that fade out about a cutoff of 510 eV and end at 561, the one k-point (¼, ¼, ¼) and 0.01 eV of Gaussian smearing. A learned potential proposed each route, and r²SCAN and HSE06 each relaxed its ends and its elastic band, unless a member's note says otherwise. The other hybrids are single points on HSE06's path, and the other functionals on r²SCAN's. Each member has its own lowest route, so the partner atoms can differ, as well as what the series changes. A route has a start and an end. Each is this route's own local minimum, with the reactants or the products side by side, and their lowest form can lie well under it. Against 10 measured activation energies of H₂'s reaction with dangling bonds and of the H's loss, with zero-point terms, HSE06 was 0.35 eV off on average (16% of their size). That missed our marks, but beat predicting no change between like cases. The others' mean misses were: HISS 0.36 eV (17%), r²SCAN 0.39 eV (18%). At the Si and Ge of a channel, its barriers counted from H₂ in the gas were on average 0.33 eV too low (21%), and its energies to free an H atom 0.48 eV too high (18%). Some of the measured barriers count from H₂ dissolved in the oxide, which could move that first error by 0.1 eV (6%) either way. Those are all in Si, SiGe, SiC or SiO₂, and no other material's, passivant's or step's energy was checked. On amorphous SiO₂ on β-Ga₂O₃(-201): In HSE06 the clean stack has filled states on O up to 0.4 eV over the crystal's valence edge, which can take a hole from a defect."], "members": [{"member": "at a depth of -1.0 Å (O124, which was bonded to three Ga and one Si)", "note": "The two paths differ in whether Ga47–O102 changes, so some of the functionals' spread may come from that.", "HSE06": 1.85, "HISS": 1.93, "r²SCAN": 1.88}, {"member": "at a depth of 0.4 Å (O185, which was bonded to two Ga and one Si)", "note": "In r²SCAN another route's start, with the reactants placed otherwise, lies 0.11 eV under this one's, so the barrier from there is that much higher.", "HSE06": 0.45, "HISS": 0.54, "r²SCAN": 0.41}, {"member": "at a depth of 5.7 Å (O195, which was bonded to two Si)", "HSE06": 0.96, "HISS": 1.11, "r²SCAN": 0.98}], "agreement": {"margin": 0.05, "all methods": {"on_each_member's_sign": {"agree": 3, "disagree": 0}, "on_each_pair's_order": {"agree": 3, "disagree": 0}}, "HISS against HSE06": {"on_each_member's_sign": {"agree": 3, "disagree": 0}, "on_each_pair's_order": {"agree": 3, "disagree": 0}, "mean_difference": 0.107, "mean_absolute_difference_as_percent_of_the_mean_size": 9.8, "mean_absolute_difference_in_changes_between_members_as_percent_of_their_mean_size": 5.0}, "r²SCAN against HSE06": {"on_each_member's_sign": {"agree": 3, "disagree": 0}, "on_each_pair's_order": {"agree": 3, "disagree": 0}, "mean_difference": 0.00333, "mean_absolute_difference_as_percent_of_the_mean_size": 2.8, "mean_absolute_difference_in_changes_between_members_as_percent_of_their_mean_size": 5.0}}}, {"quantity": "the reaction energy, in eV", "methods_and_checks": ["Plane-wave PAW DFT, with waves that fade out about a cutoff of 510 eV and end at 561, the one k-point (¼, ¼, ¼) and 0.01 eV of Gaussian smearing. A learned potential proposed each route, and r²SCAN and HSE06 each relaxed its ends and its elastic band, unless a member's note says otherwise. The other hybrids are single points on HSE06's path, and the other functionals on r²SCAN's. Each member has its own lowest route, so the partner atoms can differ, as well as what the series changes. A route has a start and an end. Each is this route's own local minimum, with the reactants or the products side by side, and their lowest form can lie well under it. Against 10 measured activation energies of H₂'s reaction with dangling bonds and of the H's loss, with zero-point terms, HSE06 was 0.35 eV off on average (16% of their size). That missed our marks, but beat predicting no change between like cases. The others' mean misses were: HISS 0.36 eV (17%), r²SCAN 0.39 eV (18%). At the Si and Ge of a channel, its barriers counted from H₂ in the gas were on average 0.33 eV too low (21%), and its energies to free an H atom 0.48 eV too high (18%). Some of the measured barriers count from H₂ dissolved in the oxide, which could move that first error by 0.1 eV (6%) either way. Those are all in Si, SiGe, SiC or SiO₂, and no other material's, passivant's or step's energy was checked. On amorphous SiO₂ on β-Ga₂O₃(-201): In HSE06 the clean stack has filled states on O up to 0.4 eV over the crystal's valence edge, which can take a hole from a defect."], "members": [{"member": "at a depth of -1.0 Å (O124, which was bonded to three Ga and one Si)", "note": "The two paths differ in whether Ga47–O102 changes, so some of the functionals' spread may come from that.", "HSE06": 0.04, "HISS": 0.03, "r²SCAN": -0.03}, {"member": "at a depth of 0.4 Å (O185, which was bonded to two Ga and one Si)", "note": "In r²SCAN another route's start, with the reactants placed otherwise, lies 0.11 eV under this one's, so the barrier from there is that much higher.", "HSE06": 0.7, "HISS": 0.68, "r²SCAN": 0.72}, {"member": "at a depth of 5.7 Å (O195, which was bonded to two Si)", "HSE06": 0.19, "HISS": 0.18, "r²SCAN": 0.2}], "agreement": {"margin": 0.05, "all methods": {"on_each_member's_sign": {"agree": 2, "disagree": 0, "too_close_to_tell": 1}, "on_each_pair's_order": {"agree": 3, "disagree": 0}}, "HISS against HSE06": {"on_each_member's_sign": {"agree": 2, "disagree": 0, "too_close_to_tell": 1}, "on_each_pair's_order": {"agree": 3, "disagree": 0}, "mean_difference": -0.0133, "mean_absolute_difference_as_percent_of_the_mean_size": 4.3, "mean_absolute_difference_in_changes_between_members_as_percent_of_their_mean_size": 1.5}, "r²SCAN against HSE06": {"on_each_member's_sign": {"agree": 2, "disagree": 0, "too_close_to_tell": 1}, "on_each_pair's_order": {"agree": 3, "disagree": 0}, "mean_difference": -0.0133, "mean_absolute_difference_as_percent_of_the_mean_size": 10.8, "mean_absolute_difference_in_changes_between_members_as_percent_of_their_mean_size": 13.6}}}]}